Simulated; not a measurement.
{"formula": "Ba3Mn2RuO9", "space_group": "R3m", "property": "phonon spectrum", "method": {"name": "harmonic phonons by finite displacements in r²SCAN+U", "program": "Our DFT code for the forces and phonopy 4.13 for the interpolation, with our own scripts for the force constants and sums", "known_error": "In our tests of r²SCAN, 11 of 136 crystals with a measured structure had an imaginary mode, and in 7 crystals whose lowest mode was at 20i to 73i cm⁻¹, VASP's lay within 9 cm⁻¹ of it."}, "notes": ["The force constants are from frozen waves at 6 distinct wavevectors, on a superlattice that is at least 11 Å across.", "Its magnetic state has less symmetry than its space group, as has any distortion that comes with it, which can split modes, and where it makes two kinds of one named point, the softer is listed.", "The LO–TO splitting is from Born charges and ε∞ found by perturbation theory in our DFT code with PBEsol+U, on the crystal as relaxed in PBEsol+U, with a U of 3.9 eV on Mn and 3.5 eV on Ru, so the longitudinal modes and the highest frequency are less sure than the rest.", "The optical frequencies at Γ are without the shift of the longitudinal modes.", "The zone's boundary is listed only where a wave doubles the cell.", "The dispersion's lines are in the reciprocal axes of the conventional cell, and run from Γ up to the wave that doubles the primitive cell. A point with * is interpolated, which is least sure for the lowest branches, and can make a real mode imaginary. At ζ = 0 the longitudinal modes have their shift for that direction. The moments make some equivalent directions unlike. Each line is only one of those, and its indices don't say which.", "A negative frequency is an imaginary one.", "Wavevectors q are in the reciprocal axes of the conventional cell.", "The remaining notes are on the crystal's structure and ground state.", "r²SCAN+U can choose the wrong magnetic order, or give one to a crystal that really has none."], "caution": "Some of these results are doubtful; see the notes after them.", "structure": {"cell": {"a": 5.711, "c": 21.327}, "sites": [["Ba", "3a", 0, 0, 0], ["Ba", "3a", 0, 0, 0.217], ["Ba", "3a", 0, 0, 0.4371], ["Mn", "3a", 0, 0, 0.7204], ["Mn", "3a", 0, 0, 0.8366], ["Ru", "3a", 0, 0, 0.6014], ["O", "9b", 0.1466, 0.8534, 0.7776], ["O", "9b", 0.1706, 0.8294, 0.5508], ["O", "9b", 0.1831, 0.8169, 0.3302]], "relaxed_in": "r²SCAN+U (U = 1.7 eV on Mn)", "starting_structure": "a calculated one from the Materials Project"}, "values": {"has_imaginary_modes": true, "most_imaginary_frequency_cm-1": -362, "most_imaginary_at": "q = (1/2, 0, 1/2)", "highest_frequency_cm-1": 733, "optical_frequencies_at_gamma_cm-1": [-142, 72, 75, 90, 90, 101, 109, 119, 123, 132, 140, 152, 158, 209, 219, 233, 251, 255, 272, 282, 288, 310, 338, 369, 379, 391, 417, 420, 424, 425, 429, 434, 480, 533, 533, 554, 560, 561, 594, 630, 643, 708], "highest_longitudinal_frequency_at_gamma_cm-1": 733, "frequencies_at_zone_boundary_cm-1": {"q = (1/2, 0, 1/2)": [-362, 62, 71, 76, 78, 88, 95, 105, 107, 112, 138, 138, 156, 173, 182, 191, 209, 213, 227, 232, 254, 276, 290, 303, 306, 348, 372, 385, 404, 414, 417, 429, 444, 449, 454, 458, 508, 530, 562, 563, 584, 603, 638, 673, 700], "q = (0, 1/2, 1)": [-356, 61, 73, 80, 82, 90, 99, 108, 115, 119, 127, 128, 169, 179, 187, 191, 205, 208, 222, 222, 267, 275, 286, 304, 305, 363, 375, 389, 401, 408, 421, 430, 438, 451, 462, 462, 520, 524, 566, 576, 585, 602, 623, 657, 717], "q = (0, 0, 3/2)": [-157, 23, 32, 71, 72, 85, 94, 95, 113, 117, 123, 124, 133, 170, 176, 184, 189, 207, 213, 240, 256, 264, 290, 300, 310, 353, 366, 370, 413, 413, 416, 425, 432, 432, 490, 514, 523, 546, 568, 571, 579, 596, 633, 653, 732]}, "dispersion_cm-1": {"(ζ, 0, 0)": {"ζ = 0": [-142, 0, 0, 0, 73, 79, 90, 90, 101, 109, 119, 126, 132, 152, 158, 168, 209, 233, 238, 255, 256, 272, 287, 288, 313, 340, 369, 379, 391, 417, 423, 424, 429, 430, 434, 480, 533, 535, 555, 561, 584, 630, 643, 696, 716], "ζ = 1/2*": [-360, 61, 71, 79, 80, 89, 100, 107, 107, 116, 135, 135, 159, 164, 175, 200, 207, 211, 235, 236, 251, 277, 283, 301, 310, 354, 372, 383, 405, 415, 417, 429, 444, 451, 455, 455, 511, 529, 564, 565, 585, 603, 635, 668, 706], "ζ = 3/4*": [-280, 59, 60, 73, 81, 97, 98, 104, 110, 110, 133, 134, 146, 150, 170, 181, 189, 211, 239, 246, 249, 275, 280, 296, 313, 349, 371, 387, 403, 414, 418, 430, 434, 442, 472, 482, 515, 528, 556, 566, 583, 621, 637, 665, 710], "ζ = 3/2": [-356, 61, 73, 80, 82, 90, 99, 108, 115, 119, 127, 128, 169, 179, 187, 191, 205, 208, 222, 222, 267, 275, 286, 304, 305, 363, 375, 389, 401, 408, 421, 430, 438, 451, 462, 462, 520, 524, 566, 576, 585, 602, 623, 657, 717]}, "(ζ, ζ, 0)": {"ζ = 0": [-123, 0, 0, 0, 73, 78, 90, 90, 101, 109, 119, 125, 133, 148, 158, 177, 210, 231, 237, 253, 257, 275, 284, 298, 314, 340, 369, 380, 391, 417, 423, 424, 429, 429, 434, 485, 533, 535, 555, 561, 585, 630, 643, 688, 712], "ζ = 1/4*": [-241, 58, 70, 79, 80, 94, 101, 103, 108, 117, 133, 147, 154, 171, 182, 194, 209, 223, 235, 247, 255, 282, 287, 303, 313, 343, 373, 385, 400, 416, 420, 428, 434, 444, 451, 477, 518, 539, 547, 578, 585, 607, 628, 672, 700], "ζ = 1/3*": [-221, 61, 72, 79, 84, 97, 100, 104, 112, 121, 138, 154, 162, 172, 180, 201, 211, 218, 238, 248, 259, 281, 289, 305, 316, 341, 375, 389, 398, 413, 423, 427, 436, 443, 454, 490, 514, 539, 549, 579, 599, 601, 617, 669, 699], "ζ = 1/2": [-157, 61, 73, 82, 85, 94, 101, 103, 115, 118, 128, 140, 176, 180, 185, 193, 204, 224, 235, 243, 274, 283, 290, 307, 328, 329, 371, 391, 399, 409, 421, 427, 437, 444, 451, 509, 528, 553, 565, 578, 588, 603, 619, 653, 698]}, "(0, 0, ζ)": {"ζ = 0": [-142, 0, 0, 0, 74, 80, 90, 93, 109, 115, 119, 123, 132, 140, 152, 158, 209, 219, 233, 251, 255, 272, 288, 289, 313, 343, 379, 388, 399, 417, 420, 425, 425, 429, 480, 530, 533, 553, 560, 561, 573, 594, 635, 650, 729], "ζ = 3/4*": [-151, 23, 29, 60, 72, 83, 91, 95, 112, 117, 124, 128, 133, 141, 148, 168, 203, 225, 233, 250, 260, 271, 274, 287, 309, 351, 376, 380, 406, 415, 415, 425, 430, 430, 484, 521, 528, 550, 565, 566, 576, 595, 635, 651, 731], "ζ = 3/2": [-157, 23, 32, 71, 72, 85, 94, 95, 113, 117, 123, 124, 133, 170, 176, 184, 189, 207, 213, 240, 256, 264, 290, 300, 310, 353, 366, 370, 413, 413, 416, 425, 432, 432, 490, 514, 523, 546, 568, 571, 579, 596, 633, 653, 732]}}, "density_of_states": {"bin_width_cm-1": 40, "percent_of_modes": [0, 7, 13, 7, 6, 7, 6, 7, 2, 5, 11, 4, 2, 6, 5, 4, 2, 2, 0], "percent_imaginary": 2.2}, "mean_frequency_cm-1": null, "zero_point_energy_meV_per_atom": null, "vibrational_entropy_J_per_K_mol_atoms": null, "isochoric_heat_capacity_J_per_K_mol_atoms": null}, "ground_state": {"method": "r²SCAN+U", "program": "our DFT code", "energy_above_hull_meV_per_atom": 12, "magnetic_order": "antiferromagnetic", "kind_of_order_is_decided_in_this_method": false}, "notes_on_the_results": {"notes": ["There are imaginary modes at 6 of the 6 wavevectors that were calculated. The lowest calculated mode is 362i cm⁻¹ at q = (1/2, 0, 1/2). It has 88% of its kinetic energy on O. O moves furthest. So the crystal, as calculated, would distort at 0 K.", "The sums over the modes don't count as values, since they need every mode to be real. With every imaginary mode, which is 2.2% of all, taken as a real one of the same size, the sums over the zone give a mean frequency of 317 cm⁻¹, a zero-point energy of 59.0 meV per atom, and at 298 K an entropy of 22.6 and a heat capacity of 20.0 J/(K·mol of atoms).", "The forces are those of its calculated antiferromagnetic order at 0 K.", "The remaining notes are on the crystal's structure and ground state.", "The magnetic order is in doubt, since the runs that ranked the orders may have filled the orbitals differently.", "In its magnetic order, a distortion strains the crystal by up to 0.7% and shifts atoms by up to 0.03 Å, which is averaged out in the structure that is given.", "The crystal has moments on Ru, which has no U, and in our tests on such compounds the gap in r²SCAN+U was typically a third of HSE06's.", "The ground state leaves out spin–orbit coupling, which is strong on Ru, and can change or remove the moments, and with them the order and any gap."]}, "run_times": {"this_property": ["Our DFT code, r²SCAN+U single point, 230 runs (spin-polarised): from 74 s (30 atoms, 180 k-points) to 5.8 min (60 atoms, 90 k-points) on 16 vCPUs, summing to 11 h.", "Our DFT code, PBEsol+U single point, 2 runs (30 atoms, 24 k-points, spin-polarised): 24 to 26 s each on 4 vCPUs (AMD EPYC).", "Our DFT code, PBEsol+U single point, 2 runs (30 atoms, spin-polarised): 38 s (100 k-points) and 51 s (128 k-points) on 16 vCPUs (AMD EPYC).", "Our DFT code, PBEsol+U search for the lowest filling of the orbitals (30 atoms, 9 k-points, spin-polarised, light settings): 99 s on 4 vCPUs (AMD EPYC).", "Our DFT code, PBEsol+U relaxation (30 atoms, 48 k-points, spin-polarised, 8 steps): 37 s on 16 vCPUs (AMD EPYC).", "Our DFT code, PBEsol+U single point with band energies, 2 runs (30 atoms, 100 k-points, spin-polarised): 36 s (bands at 10 k-points) and 82 s (bands at 130 k-points) on 16 vCPUs (AMD EPYC).", "Our DFT code, PBEsol+U DFPT permittivity and Born charges with their ground state (30 atoms, 72 k-points, further k-points of its own for the field's response, spin-polarised): 4.9 min on 16 vCPUs (AMD EPYC).", "phonopy, phonon spectrum and thermal properties from given force constants (15 atoms): 7 s on 4 vCPUs (AMD EPYC).", "phonopy, phonon density of states from given force constants (15 atoms): 4 s on 4 vCPUs (AMD EPYC).", "phonopy, phonon dispersion from given force constants (15 atoms): 2 s on 4 vCPUs (AMD EPYC).", "Together these used 176 vCPU-hours."]}}